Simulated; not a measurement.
{"formula": "Ba6Ge2NF", "space_group": "Fm-3m", "property": "relaxed structure and formation energy", "method": {"name": "r²SCAN+rVV10", "program": "dft"}, "notes": ["A learned potential took the relaxation's first steps, and DFT finished it. No distortion of lower symmetry was looked for, except any that an order of spins or orbitals brings, so the crystal may be unstable against one.", "The hull is built from a list of measured and predicted phases of these elements, in the same method. Most of those were relaxed by a learned potential and then loosely by DFT, which in a few left the potential's cell as it was.", "The formation energy is relative to bcc Ba, diamond Ge, N₂ molecules and F₂ molecules."], "caution": "Some of these results are doubtful; see the notes after them.", "structure": {"cell": {"a": 10.797}, "sites": [["Ba", "24e", 0.2436, 0, 0], ["Ge", "8c", 0.25, 0.25, 0.25], ["N", "4a", 0, 0, 0], ["F", "4b", 0.5, 0.5, 0.5]], "relaxed_in": "r²SCAN+rVV10", "before_relaxation": {"source": "a calculated one from the Alexandria database", "space_group": "Fm-3m", "cell": {"a": 11.004}, "sites": [["Ba", "24e", 0.2432, 0, 0], ["Ge", "8c", 0.25, 0.25, 0.25], ["N", "4a", 0, 0, 0], ["F", "4b", 0.5, 0.5, 0.5]]}}, "values": {"formation_energy_eV_per_atom": -1.189, "energy_above_hull_meV_per_atom": 48, "cohesive_energy_eV_per_atom": 3.9, "band_gap_eV": 0.0, "states_at_fermi_level_per_eV_per_atom": 0.02, "unenhanced_sommerfeld_coefficient_mJ_per_K2_per_mol_of_atoms": 0.05, "density_g_per_cm3": 5.29, "volume_Å3_per_atom": 31.46, "magnetic_order": "none", "dimensions_of_bonding": 3, "is_polar": false, "nearest_neighbours_Å": {"Ba–N": 2.63, "Ba–F": 2.77, "Ba–Ge": 3.82}, "neighbours": {"Ba": "1 N at 2.63 Å, 1 F at 2.77 Å (N–Ba–F 180°), 4 Ba at 3.72 Å and 4 Ge at 3.82 Å", "Ge": "12 Ba at 3.82 Å [cuboctahedron]", "N": "6 Ba at 2.63 Å [NBa₆ octahedron]", "F": "6 Ba at 2.77 Å [FBa₆ octahedron]"}, "lowest_mixture_of_other_formulas": [{"formula": "Ba2Ge", "space_group": "Pnma", "share_of_atoms": 0.6, "formation_energy_eV_per_atom": -0.662, "structure_is_from": "the Materials Project"}, {"formula": "Ba2NF", "space_group": "R-3m", "share_of_atoms": 0.4, "formation_energy_eV_per_atom": -2.027, "structure_is_from": "the Materials Project"}], "energy_above_that_mixture_meV_per_atom": 19}, "notes_on_the_results": {"notes": ["The states at the Fermi level are averaged over about 0.1 eV. Its bands overlap so little that this average may be what gives it most of them, so they and the Sommerfeld coefficient are only rough.", "The crystal lies 48 meV per atom above another structure of this formula, one from Alexandria in space group P2_1/c. That structure has a formation energy of −1.236 eV per atom and 31.6 Å³ per atom, and is listed with 20 atoms in its primitive cell. On its own mesh of k-points, that structure's gap is 0.6 eV in r²SCAN+rVV10 (a full calculation, which looks between those k-points, may find it up to 1 eV narrower, or closed).", "No moments survive from a start with parallel spins.", "It has no gap, as the valence and conduction bands overlap, by at least 0.14 eV.", "Its bands, in r²SCAN+rVV10, touch or overlap only slightly, and that functional can close a real gap."], "on_the_method": {"known_error": "On compounds with a large volume per atom in our tests, it missed measured formation enthalpies by 0.06 eV per atom and volumes by 1.7% on average. Its competing phases and elements may have used any of our builds. Put on one zero, their energies agreed within 0.13 meV per atom in nine of ten, but about one magnetic run in fifty ended in another state."}}, "run_times": {"relaxation_and_ground_state": ["The learned potential PET-MAD, first guess at the structure, which DFT may not use (10 atoms): 13 s on 4 vCPUs (AMD EPYC).", "r²SCAN+rVV10 single point, 3 runs (10 atoms): from 12 s (5×5×5 k-mesh, light settings) to 18 s (5×5×5 k-mesh, spin-polarised, light settings) on 4 vCPUs (Intel Xeon), summing to 46 s.", "r²SCAN+rVV10 relaxation, 2 runs (10 atoms): 9 s (7×7×7 k-mesh, 2 steps) and 11 s (5×5×5 k-mesh, 5 steps) on 16 vCPUs (Intel Xeon).", "r²SCAN+rVV10 single point with band energies, 2 runs (10 atoms, 5×5×5 k-mesh): 6 s (bands at 47 k-points) and 6 s (bands at 109 k-points) on 16 vCPUs (AMD EPYC).", "r²SCAN+rVV10 single point with band energies, 2 runs (10 atoms, 5×5×5 k-mesh): 12 s (bands at 6 k-points) and 15 s (bands at 8 k-points) on 4 vCPUs (Intel Xeon).", "Together these used 14 vCPU-minutes."]}}